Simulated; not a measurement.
{"compound": "W(C10H9)(allyl)(CO)2", "formula": "C15H14O2W", "g_per_mol": 410.1, "ligands_with_charges_guessed_from_their_bond_lengths": {"C10H9": "Cc1cc2cccc[c-]2c1, bound by 5 C in the start", "allyl": "C=C[CH2-], bound by 3 C in the start", "CO": "[C-]#[O+], bound by 1 C in the start"}, "crystal": "This packing is hypothetical. The start is the measured structure of Mo(C10H9)(allyl)(CO)2 (at 150 K, Honzíček et al., 2013, doi:10.1021/om400305z; COD 4089500), with its Mo replaced by W. A real crystal of the compound, if there is one, may pack or join in another way, which would probably make it less volatile. As it's used here, it's in P2_1/c and is made of molecules, with 4 C15H14O2W in a primitive cell.", "method": "Plane-wave PAW DFT in VASP 6.6.1, at 520 eV, without spin–orbit coupling. rev-vdW-DF2 relaxed the crystal, with its cell and in its starting symmetry unless a mode at Γ proved clearly unstable, and the free molecule. r²SCAN-D4, r²SCAN+rVV10 and, in all but the dearest crystals, PBE0-D4 are single points on those structures. The compound is taken to stay this crystal and to evaporate whole: melting, other crystal forms, the loss of a ligand and decomposition weren't calculated, so a value doesn't show that it can be sublimed. Each molecule is in a cube that keeps it over 9 Å from its images, with a dipole correction. The crystal's k-mesh is 2×2×2 for its energies, in a primitive cell of 9.2×10.5×13.1 Å, and repeats over at least 10.5 Å for its relaxation. PBE0's exact exchange is cut off at 7 Å in both phases. No larger or smaller molecule was tried in the vapour. Its vibrations weren't calculated, so it has no vapour pressure, and the crystal's stability is untested.", "known_errors": ["In a check against measurements, rev-vdW-DF2 met our marks for enthalpies and temperatures, but missed our mark for changes between like compounds. They're mostly halides, carbonyls, cyclopentadienyls and β-diketonates, with no amide or alkoxide. Some vibrations, single points and gases' shapes were redone after its first scores.", "On 69 measured crystals the enthalpy's mean error was 13% in rev-vdW-DF2, 13% in r²SCAN-D4, 19% in r²SCAN+rVV10 and 11% in PBE0-D4, with biases of +8%, +3%, +17% and +3%. Part of that is the measurements', as two of one compound differ by 13% on average, in the 39 that have several. In rev-vdW-DF2 the change between 92 like pairs was off by 14 kJ/mol (81% of its mean size), with the right sign in 40 of the 53 changes of 10 kJ/mol or more.", "On 29, the kelvins at which a measured pressure is reached were off by 8%, 12%, 8% and 12%, in that order of methods, and the pressures by a mean 1.0, 1.6, 1.0 and 1.7 powers of ten. For the 16 metal-organics, hypothetical packings included, log10 of the calculated pressure over the measured one averaged +1.2, +1.9, +0.1 and +2.4, and 9 M(acac)3's entropies of sublimation were 12 to 20% too high, which r²SCAN+rVV10's high enthalpies offset.", "Hypothetical packings were off by 24% in 25 enthalpies and 15% in 6 temperatures, in rev-vdW-DF2. The worst temperature, ZrBr4's, was off by -44%.", "A second DFT program, our DFT code, repeated 44 early crystals' static energies on the same structures. It differed by a mean 1.5% in r²SCAN+rVV10, but was always lower in rev-vdW-DF2: by 4 to 7% for compounds with carbon, and by up to 18% for halides.", "In small crystals, 680 eV (six tested) or finer grids (five) moved the static energies by 0.6% at most. Another 3 Å on the least vacuum and the mesh's least repeat (eleven) moved them by up to 0.3%, or 2% in SbI3. A larger cell for the vibrations moved six crystals' entropies by up to 1.6%, and their lowest optical modes by up to 7%, but in 39 whose first cell had forces of over 0.04 eV/Å it moved the entropy by up to 6%, and in 17 of those a low mode by 10 to 58%. ", "For a random 30 early molecules of over 35 atoms, a longer search of the gas's shapes, from another seed, gained at most 0.6 kJ/mol (0.3% of the static energy). "], "spin": {"net_unpaired_electrons": "0", "about": "No other spin of the crystal's own molecule was calculated."}, "sublimation": [{"change": "W(C10H9)(allyl)(CO)2, crystal → W(C10H9)(allyl)(CO)2, gas", "static_energy_kJ_per_mol": {"rev-vdW-DF2": 115.1, "r²SCAN-D4": 107.4, "r²SCAN+rVV10": 121.6, "PBE0-D4": 107.5, "range": "14.2 kJ/mol, 13% of their mean size"}, "enthalpy_at_298_K_kJ_per_mol_guessed_as_2RT_less": {"rev-vdW-DF2": 110.2, "r²SCAN-D4": 102.4, "r²SCAN+rVV10": 116.7, "PBE0-D4": 102.6, "range": "14.3 kJ/mol, 13% of their mean size"}}], "parts_of_the_first_static_energy_kJ_per_mol": {"parting_the_rigid_molecules_in_rev-vdW-DF2": 119.0, "their_relaxing_in_the_gas_in_rev-vdW-DF2": -3.8, "the_D4_term_of_r²SCAN-D4": 66.3, "the_D4_term_of_PBE0-D4": 109.9}, "in_rev-vdW-DF2": {"mean_bonds_Å": {"relaxed_crystal": {"W–C": 2.269}, "gas": {"W–C": 2.266}}, "crystal": {"density_g_per_cm3": 2.161, "short_contacts_between_molecules_Å": {"O···H": 2.38, "C···C": 3.36, "C···H": 2.8, "W···O": 4.19}, "space_group": "P2_1/c", "hall_symbol": "-P 2ybc", "cell_Å_and_degrees": [10.519, 9.171, 13.084, 90.0, 92.69, 90.0], "fractional_sites": "W 0.7885 0.7734 0.1050; O 0.0744 0.7906 0.1792; O 0.9230 0.8353 0.9021; C 0.9658 0.7843 0.1525; C 0.8704 0.8112 0.9783; C 0.4687 0.7730 0.2800; C 0.4071 0.7821 0.1810; C 0.5849 0.7047 0.2957; C 0.4624 0.7255 0.0960; C 0.8629 0.4141 0.0565; C 0.7094 0.9965 0.0433; C 0.8151 0.9753 0.2144; C 0.7016 0.9819 0.1512; C 0.7598 0.5622 0.2006; C 0.6621 0.5816 0.0385; C 0.6427 0.6410 0.2105; C 0.5812 0.6528 0.1090; C 0.7678 0.5185 0.0960; H 0.4212 0.8208 0.3446; H 0.3136 0.8336 0.1729; H 0.6319 0.6972 0.3719; H 0.4147 0.7341 0.0202; H 0.9564 0.4262 0.0968; H 0.8317 0.3010 0.0700; H 0.8739 0.4272 0.9738; H 0.7843 0.0636 0.0119; H 0.6210 0.9904 0.9960; H 0.8067 0.9512 0.2958; H 0.8969 0.0419 0.1958; H 0.6095 0.9587 0.1836; H 0.8265 0.5315 0.2629; H 0.6409 0.5653 0.9569"}, "gas": {"W(C10H9)(allyl)(CO)2": {"search": "The learned potential OrbMol-v2 relaxed 32 shaken starts, with any groups turned, and no other isomer tried. DFT relaxed the shape that it has in the crystal's start, and the potential's lowest. They ended within 0.3 kJ/mol. One ring was then turned halfway to its next atom and it was relaxed again, which gained under 0.3 kJ/mol, if anything.", "ligand_atoms_at_bonding_distance": "W has 10 C", "dipole_D": 5.1, "structure_Å": "W 0.024 0.179 -0.378; O -1.634 -0.010 -3.013; O 0.461 3.087 -1.417; C -0.990 0.058 -2.030; C 0.312 1.983 -1.038; C 1.022 -2.815 2.308; C 1.755 -1.731 2.866; C -0.148 -2.607 1.606; C 1.327 -0.426 2.730; C -2.890 1.632 0.626; C 2.325 0.416 -0.729; C 1.059 -1.456 -1.694; C 1.910 -0.944 -0.675; C -1.779 -0.727 0.795; C -0.585 1.038 1.705; C -0.633 -1.281 1.465; C 0.116 -0.174 2.036; C -1.787 0.692 1.002; H 1.400 -3.831 2.438; H 2.677 -1.942 3.411; H -0.703 -3.442 1.174; H 1.897 0.402 3.156; H -3.422 1.285 -0.271; H -3.624 1.705 1.447; H -2.504 2.642 0.428; H 2.542 0.877 -1.695; H 2.891 0.819 0.114; H 0.667 -2.469 -1.581; H 1.190 -1.123 -2.726; H 2.106 -1.540 0.223; H -2.565 -1.295 0.301; H -0.308 2.042 2.021"}}}, "run_times": ["r²SCAN single point on a molecule, to choose its spin, in VASP (32 atoms): 93 s on 16 vCPUs (AMD EPYC).", "rev-vdW-DF2 relaxation of a crystal and its cell in VASP (128 atoms): 1,653 s on 16 vCPUs (Intel Xeon).", "single points on a crystal, up to r²SCAN+rVV10, in VASP (128 atoms): 1,073 s on 16 vCPUs (Intel Xeon).", "single points on a crystal, up to PBE0, in VASP (128 atoms): 4,554 s on 32 vCPUs (AMD EPYC).", "rev-vdW-DF2 single point on a molecule in its crystal's shape, in VASP (32 atoms): 101 s on 16 vCPUs (AMD EPYC).", "a search of a molecule's shapes, with the learned potential OrbMol-v2 (32 atoms): 94 s on 8 vCPUs (Intel Xeon).", "rev-vdW-DF2 relaxation of a molecule in VASP, 3 runs (32 atoms): 1,134 to 2,160 s each on 16 vCPUs (AMD EPYC).", "single points on a molecule, up to r²SCAN+rVV10, in VASP (32 atoms): 420 s on 16 vCPUs (AMD EPYC).", "single points on a molecule, up to PBE0, in VASP (32 atoms): 294 s on 16 vCPUs (AMD EPYC)."]}